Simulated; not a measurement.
{"material": "amorphous SiO₂/largely crystalline HfO₂ with an oxide layer of 50% Dy and 50% W", "family": "dipole layers between amorphous silica and largely crystalline hafnia", "design": {"dopant": "Dy", "codopant": "W", "share": 50}, "added_cations_1e14_per_cm2": {"Dy": 3.63, "W": 3.63}, "method": "Learned potentials made this structure. NEP89 quenched the two films, and PET-MAD relaxed them, and then, with every mass set to 25 u, melted the middle of the stack at 5000 K, held it at 3200 K for 4.5 ps, cooled it to 1400 K in 9 ps and then to 100 K, and relaxed it. r²SCAN in our DFT code at 500 eV (PAW, Γ point, dipole correction) then relaxed it for up to 12 steps, towards 0.12 eV/Å. Atoms tagged 0 stayed where the potentials put them, and those tagged 2 moved as one body. The undoped stacks' and crystalline oxides' values were calculated beforehand in our DFT code, with the same PAW files. A threshold shift is the vacuum step of a blank, which is the same stack with a layer of HfO₂, less this stack's. The learned potential is poor for open 4f shells, so it melted Y in place of Dy, and only the DFT relaxation tells the two apart. There Dy is trivalent, with its 4f electrons held in the core, so their levels are left out of the gap.", "check_against_measurements": "This method missed its check: for six elements, differences between mean shifts were 0.32 V off, where 0.25 was allowed and predicting no change gives 0.44. That supports a large change's direction, and not its size. The other quantities are unchecked. Measured with Dy alone, in other stacks: about −0.25 V from a 1 nm cap, of which an unknown share reached the interface (Van Elshocht et al., Journal of Vacuum Science and Technology B 27, 209, 2009). No measured shift was compared for W.", "limits": "There is no silicon channel, gate metal or fixed charge, and the layer was put at the interface by hand. The potentials have no explicit long-range electrostatics. PET-MAD's energies favour large dipoles more than r²SCAN's do, so it probably exaggerates differences between layers. The slab's free faces can set its gap. The melt's height is fixed by an assumed volume for each oxide, which the added thickness mostly repeats.", "note": "This is one small glass. Its step scatters from glass to glass by 0.6 to 1.2 V, depending on the layer, so only the mean of many is a prediction. A state's shares are as our DFT code divides it among the atoms, and another division would give other shares.", "caution": "Some of these results are doubtful; see the notes after them.", "zero_of_the_shifts": "The blank only adds HfO₂ to HfO₂, which should shift nothing, yet its vacuum step lies 0.26 ± 0.05 V from that of the stack with no layer, for an unknown cause. So the zero of these shifts is unsure by about that much, and those from the blank were mostly more negative than the measured ones.", "threshold_shift_of_all_cells_V": {"mean": -0.297, "standard_error": 0.073, "cells": 128, "mean_from_the_stack_with_no_layer": -0.032}, "r2SCAN": {"vacuum_step_hafnia_less_silica_eV": -1.371, "slab_gap_eV": 3.094, "highest_filled_state_shares": {"O": 0.95, "Si": 0.0, "Hf": 0.05, "W": 0.0, "Dy": 0.0}, "lowest_empty_state_shares": {"O": 0.37, "Si": 0.0, "Hf": 0.05, "W": 0.56, "Dy": 0.02}, "threshold_shift_V": -0.047, "largest_force_left_eV_per_angstrom": 0.086, "dopants": {"Dy": {"effective_coordination_number": 6.0, "oxygen_bond_angstrom": 2.277, "share_of_its_oxygens_on_Si": 0.24, "share_of_its_oxygens_on_Hf": 0.6}, "W": {"effective_coordination_number": 4.51, "oxygen_bond_angstrom": 1.829, "share_of_its_oxygens_on_Si": 0.11, "share_of_its_oxygens_on_Hf": 0.5}}, "Si_O_Si_bridges": 43, "oxygens_on_one_Si": 10, "O_O_bonds": 0}, "structure_from_the_learned_potentials": {"cell_angstrom": [10.5, 10.5, 30.0], "elements": "O O O O O O Si O O O O O Si Si O O Si O O Si O O Si Si O O O Si O Si Si O O O O O Si O O O Si O O Si Si Si O Si Si Si Si Si O O Si Si O O O O O Si O O Si O O O O O O O Hf O Hf Hf O Hf Hf Hf O Hf O O O O O O O Hf Hf O Hf Hf O O O O Hf O O O Hf O O O O Hf O O O O O Hf O O O Hf Hf Hf O Hf O O O Hf Hf O O O O O O O O O O Hf Hf O O O Hf O W O O Dy Dy O O O O O W O O W O O Dy O O W Dy O O O O O", "tags": "11011101000011110100001111110101011001101010001011111001111110011000000121112121222212212121211121221121211211122111211112222122112212222121112211111111111111111111111111", "positions_angstrom": [[6.986, 3.926, 10.967], [0.399, 2.28, 15.124], [5.738, 10.232, 6.308], [6.987, 5.438, 12.938], [3.827, 4.605, 14.21], [3.282, 3.356, 11.791], [6.43, 6.566, 7.537], [0.921, 6.514, 12.048], [1.25, 0.537, 7.421], [0.655, 1.933, 5.301], [3.642, 8.702, 6.746], [6.142, 5.999, 9.058], [2.635, 3.667, 10.314], [4.641, 6.041, 9.758], [10.053, 1.339, 9.119], [5.629, 10.137, 10.378], [0.728, 7.141, 7.937], [2.202, 2.301, 9.456], [9.621, 7.134, 5.391], [8.644, 1.46, 8.276], [10.139, 5.967, 7.695], [3.02, 0.403, 5.628], [2.853, 3.616, 13.361], [6.506, 10.462, 11.768], [8.606, 7.778, 13.688], [1.029, 0.795, 12.714], [9.505, 7.964, 11.134], [0.546, 4.936, 11.982], [0.461, 9.756, 5.196], [5.986, 6.609, 12.394], [0.999, 1.764, 8.458], [3.65, 4.73, 9.556], [2.16, 6.698, 7.285], [0.959, 7.329, 9.512], [5.062, 2.133, 9.85], [4.944, 6.432, 6.822], [1.363, 0.512, 5.805], [7.621, 2.388, 9.099], [8.008, 9.858, 11.937], [7.773, 0.113, 8.05], [4.428, 0.596, 9.79], [8.379, 9.39, 5.879], [6.862, 1.526, 11.593], [7.14, 9.61, 6.936], [4.124, 10.233, 6.686], [3.674, 7.267, 7.457], [5.668, 10.106, 13.077], [10.28, 2.947, 6.286], [0.585, 7.722, 11.021], [8.326, 8.3, 12.176], [2.191, 10.279, 12.046], [6.595, 2.482, 10.337], [8.039, 3.124, 13.412], [0.056, 8.493, 7.342], [9.87, 8.713, 5.889], [8.065, 3.712, 14.913], [2.79, 9.898, 13.525], [1.439, 9.023, 11.397], [6.565, 4.22, 15.3], [9.428, 4.731, 11.898], [8.508, 8.693, 16.579], [9.252, 5.818, 6.339], [8.962, 2.128, 6.824], [4.823, 6.186, 11.356], [7.908, 4.271, 12.249], [9.746, 4.379, 5.695], [3.961, 7.389, 9.052], [6.796, 8.162, 7.6], [7.65, 5.815, 6.744], [4.055, 0.388, 8.179], [0.745, 3.134, 7.601], [3.209, 0.336, 10.896], [5.172, 6.688, 23.274], [8.728, 1.704, 21.173], [8.82, 6.849, 15.454], [8.857, 5.665, 19.295], [5.171, 2.804, 24.747], [6.787, 8.36, 20.683], [3.421, 4.1, 24.377], [1.568, 5.739, 19.587], [1.672, 2.805, 24.75], [6.923, 9.351, 24.375], [10.422, 0.321, 22.989], [6.921, 2.85, 22.793], [5.287, 7.139, 13.764], [5.174, 8.056, 24.745], [5.171, 10.496, 24.799], [4.883, 2.015, 16.405], [3.42, 2.849, 22.793], [5.119, 5.622, 15.337], [3.422, 9.35, 24.375], [4.2, 2.932, 18.743], [6.919, 4.1, 24.377], [0.038, 2.883, 20.572], [3.41, 6.136, 19.194], [1.615, 5.503, 17.195], [3.422, 0.322, 22.986], [5.24, 4.136, 20.818], [8.67, 6.686, 23.275], [10.425, 8.101, 22.789], [9.856, 9.476, 18.892], [5.038, 9.304, 20.587], [10.422, 9.348, 24.376], [1.81, 4.042, 20.66], [3.423, 5.573, 22.988], [10.472, 6.942, 19.142], [4.793, 1.421, 21.149], [1.671, 6.686, 23.273], [10.464, 4.308, 18.979], [7.066, 4.561, 19.098], [1.916, 8.332, 17.603], [8.672, 8.055, 24.746], [8.671, 10.497, 24.804], [7.138, 3.166, 20.688], [5.568, 6.754, 21.086], [8.53, 9.527, 21.028], [10.422, 2.848, 22.795], [8.583, 0.411, 19.561], [10.388, 8.343, 20.621], [3.576, 2.979, 20.731], [10.279, 1.562, 19.038], [5.173, 1.437, 23.275], [3.423, 8.1, 22.791], [1.671, 5.246, 24.8], [5.171, 5.246, 24.802], [5.273, 5.693, 19.402], [1.672, 1.436, 23.277], [8.673, 2.806, 24.75], [7.17, 1.912, 19.111], [5.089, 5.156, 17.271], [8.668, 5.246, 24.804], [6.92, 5.572, 22.988], [1.385, 6.839, 21.196], [6.925, 8.101, 22.79], [1.671, 8.055, 24.744], [6.924, 0.324, 22.987], [1.672, 10.496, 24.803], [3.37, 10.254, 20.788], [10.421, 4.1, 24.379], [9.185, 4.916, 14.877], [6.716, 7.185, 18.775], [8.581, 6.954, 20.932], [8.674, 1.438, 23.278], [10.419, 5.573, 22.99], [1.397, 0.935, 14.582], [8.414, 2.853, 16.258], [2.839, 2.202, 14.155], [1.028, 10.351, 17.988], [6.414, 3.232, 17.38], [3.173, 0.515, 18.767], [1.321, 4.256, 13.255], [9.01, 5.75, 17.259], [3.462, 7.17, 15.582], [1.187, 4.354, 10.61], [6.906, 8.457, 17.305], [6.94, 7.635, 11.626], [0.543, 10.191, 15.554], [3.43, 1.804, 17.423], [5.588, 9.343, 16.519], [0.412, 7.241, 15.378], [10.408, 3.869, 16.746], [2.722, 0.523, 16.155], [8.874, 4.178, 20.826], [1.856, 7.074, 16.399], [4.554, 9.159, 14.497], [6.763, 6.965, 16.044], [1.918, 1.55, 21.134], [1.933, 2.758, 17.298], [1.621, 9.413, 20.31], [7.119, 9.611, 18.773]]}, "structure_after_r2SCAN": {"cell_angstrom": [10.5, 10.5, 30.0], "elements": "O O O O O O Si O O O O O Si Si O O Si O O Si O O Si Si O O O Si O Si Si O O O O O Si O O O Si O O Si Si Si O Si Si Si Si Si O O Si Si O O O O O Si O O Si O O O O O O O Hf O Hf Hf O Hf Hf Hf O Hf O O O O O O O Hf Hf O Hf Hf O O O O Hf O O O Hf O O O O Hf O O O O O Hf O O O Hf Hf Hf O Hf O O O Hf Hf O O O O O O O O O O Hf Hf O O O Hf O W O O Dy Dy O O O O O W O O W O O Dy O O W Dy O O O O O", "tags": "11011101000011110100001111110101011001101010001011111001111110011000000121112121222212212121211121221121211211122111211112222122112212222121112211111111111111111111111111", "positions_angstrom": [[6.934, 4.034, 10.834], [0.362, 2.41, 14.974], [5.738, 10.232, 6.308], [7.071, 5.627, 12.734], [3.8, 4.746, 14.056], [3.295, 3.426, 11.693], [6.43, 6.566, 7.537], [0.87, 6.598, 11.999], [1.25, 0.537, 7.421], [0.655, 1.933, 5.301], [3.642, 8.702, 6.746], [6.142, 5.999, 9.058], [2.643, 3.711, 10.224], [4.634, 6.033, 9.714], [10.051, 1.343, 9.12], [5.657, 10.224, 10.297], [0.728, 7.141, 7.937], [2.2, 2.313, 9.439], [9.621, 7.134, 5.391], [8.644, 1.46, 8.276], [10.139, 5.967, 7.695], [3.02, 0.403, 5.628], [2.844, 3.719, 13.241], [6.557, 10.577, 11.646], [8.568, 7.933, 13.441], [1.026, 0.936, 12.564], [9.47, 7.988, 10.909], [0.544, 5.014, 11.854], [0.461, 9.756, 5.196], [6.001, 6.742, 12.222], [0.999, 1.764, 8.458], [3.676, 4.727, 9.442], [2.16, 6.698, 7.285], [1.034, 7.351, 9.487], [5.039, 2.199, 9.777], [4.944, 6.432, 6.822], [1.363, 0.512, 5.805], [7.616, 2.43, 9.036], [8.066, 9.984, 11.695], [7.773, 0.113, 8.05], [4.431, 0.654, 9.75], [8.379, 9.39, 5.879], [6.857, 1.65, 11.517], [7.14, 9.61, 6.936], [4.124, 10.233, 6.686], [3.674, 7.267, 7.457], [5.769, 10.218, 12.976], [10.28, 2.947, 6.286], [0.559, 7.787, 10.946], [8.3, 8.414, 11.923], [2.149, 10.362, 11.955], [6.569, 2.571, 10.244], [8.017, 3.276, 13.25], [0.056, 8.493, 7.342], [9.87, 8.713, 5.889], [8.065, 3.923, 14.722], [2.76, 10.009, 13.427], [1.353, 9.114, 11.352], [6.578, 4.485, 15.087], [9.439, 4.787, 11.687], [8.504, 8.912, 16.304], [9.252, 5.818, 6.339], [8.962, 2.128, 6.824], [4.796, 6.194, 11.304], [7.913, 4.397, 12.064], [9.746, 4.379, 5.695], [3.961, 7.389, 9.052], [6.796, 8.162, 7.6], [7.65, 5.815, 6.744], [4.055, 0.388, 8.179], [0.745, 3.134, 7.601], [3.211, 0.364, 10.831], [5.121, 6.998, 22.975], [8.703, 2.004, 20.878], [8.785, 7.044, 15.211], [8.816, 5.938, 19.03], [5.12, 3.114, 24.448], [6.768, 8.657, 20.393], [3.37, 4.41, 24.078], [1.536, 6.048, 19.297], [1.621, 3.114, 24.45], [6.872, 9.661, 24.076], [10.371, 0.631, 22.69], [6.87, 3.16, 22.494], [5.315, 7.302, 13.577], [5.123, 8.366, 24.446], [5.12, 10.806, 24.5], [4.895, 2.244, 16.134], [3.368, 3.159, 22.493], [5.076, 5.825, 15.13], [3.37, 9.66, 24.076], [4.234, 3.183, 18.466], [6.868, 4.41, 24.078], [0.021, 3.166, 20.283], [3.371, 6.465, 18.89], [1.55, 5.762, 16.939], [3.37, 0.632, 22.686], [5.171, 4.43, 20.552], [8.618, 6.996, 22.976], [10.374, 8.411, 22.49], [9.815, 9.754, 18.619], [5.02, 9.599, 20.286], [10.371, 9.658, 24.077], [1.793, 4.356, 20.361], [3.372, 5.883, 22.689], [10.415, 7.224, 18.856], [4.73, 1.705, 20.866], [1.62, 6.996, 22.974], [10.432, 4.591, 18.723], [7.009, 4.848, 18.848], [1.869, 8.558, 17.343], [8.621, 8.365, 24.447], [8.62, 10.807, 24.505], [7.1, 3.461, 20.408], [5.516, 7.07, 20.809], [8.498, 9.842, 20.76], [10.371, 3.158, 22.496], [8.562, 0.704, 19.271], [10.336, 8.637, 20.33], [3.528, 3.267, 20.431], [10.257, 1.862, 18.728], [5.122, 1.747, 22.975], [3.372, 8.409, 22.491], [1.62, 5.556, 24.501], [5.12, 5.556, 24.503], [5.22, 5.987, 19.152], [1.62, 1.746, 22.978], [8.622, 3.116, 24.451], [7.141, 2.195, 18.846], [5.048, 5.395, 17.045], [8.617, 5.556, 24.504], [6.869, 5.882, 22.688], [1.348, 7.148, 20.899], [6.874, 8.411, 22.49], [1.62, 8.365, 24.445], [6.873, 0.634, 22.688], [1.621, 10.806, 24.503], [3.356, 10.522, 20.516], [10.369, 4.41, 24.08], [9.213, 5.097, 14.655], [6.682, 7.459, 18.509], [8.536, 7.254, 20.655], [8.622, 1.748, 22.979], [10.368, 5.882, 22.69], [1.37, 1.073, 14.442], [8.392, 3.08, 16.074], [2.84, 2.321, 14.047], [1.054, 10.598, 17.796], [6.386, 3.494, 17.146], [3.168, 0.811, 18.544], [1.307, 4.329, 13.124], [8.953, 5.972, 17.004], [3.425, 7.366, 15.327], [1.227, 4.464, 10.489], [6.902, 8.712, 17.036], [6.878, 7.796, 11.399], [0.516, 10.321, 15.385], [3.444, 2.069, 17.154], [5.584, 9.622, 16.279], [0.357, 7.475, 15.105], [10.398, 4.063, 16.536], [2.66, 0.723, 16.012], [8.833, 4.471, 20.554], [1.802, 7.318, 16.124], [4.569, 9.294, 14.325], [6.724, 7.207, 15.822], [1.837, 1.868, 20.841], [1.997, 3.09, 16.997], [1.574, 9.719, 20.008], [7.12, 9.883, 18.491]]}, "notes_on_the_results": {"known_limit": "Where our DFT code holds a lanthanide's 4f shell in the core, it uses pslibrary's PAW files with an added f projector. That projector was set by agreement with VASP, so a repeat in VASP isn't wholly independent. "}, "run_times": ["melt and quench of 2 cells with the learned potential PET-MAD, 64 runs (170 atoms): 2,054 to 5,430 s each on 4 vCPUs (AMD EPYC, Intel Xeon).", "r²SCAN relaxation in our DFT code, 128 runs (170 atoms): 115 to 960 s each on 16 vCPUs (AMD EPYC, Intel Xeon).", "HSE06 single point in our DFT code, 4 runs (170 atoms): 704 to 1,156 s each on 16 vCPUs (AMD EPYC, Intel Xeon)."]}